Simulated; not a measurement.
{"material": "amorphous Si₆₉Ca₃₁ oxynitride with 10% N", "family": "silicate glasses and oxynitrides", "design": {"base": "Si", "second": "Ca", "second_percent": 31, "third": null, "third_percent": 0, "fourth": null, "fourth_percent": 0, "nitrogen": 10}, "nominal_atomic_percent": {"Ca": 11.88, "N": 6.17, "O": 55.51, "Si": 26.44}, "method": "One cell of this glass, which learned potentials quenched from the melt and DFT then relaxed. One cell's values scatter about the glass's. Springs kept the hot anions from pairing. So fast a quench leaves more disorder than a real glass has, and the composition may really crystallise or unmix. VASP then calculated the cells in r²SCAN+rVV10 at one k-point, without spin. A cell counts as relaxed if no force is over 0.15 eV/Å. A learned potential proposes how the ions follow a strain or a field, and directions in which it slides are pinned. That can leave one cell's modulus a fifth too high. The moduli are Voigt's averages, an upper bound. Neighbours are counted within 1.32 times the cation's usual distance to its three nearest anions, and their means are over the cations. The mean bond length averages each kind of bond's median. The formation energy is from the elements' crystals and molecules, whose runs had their own cutoff and k-meshes, with no correction. The electrons' responses are plain r²SCAN's. The spectrum is of independent electrons on a finer mesh, with the empty bands raised by HSE06's shift. Tauc's line is fitted where α is 30,000 to 200,000 per cm, and no gap is given where it ends well below the cells' lowest transitions. The index is at 633 nm, from ε∞ in a finite field, with that spectrum's dispersion.", "check_against_measurements": {"summary": "Against measurements on dense films and bulk glasses of oxides and oxynitrides, this method's mean error, and its root-mean-square error in a change, were: density 1% low and 5% (45 cases); Young's modulus 18% low and 21% (29 cases); index 1% high and 3% (34 cases); dielectric constant κ 3% low and 37% (76 cases); Tauc gap 13% low and 23% (31 cases, and 1 with no value). Over amorphous materials of all sorts, they were 1% high and 2% for 50 bond lengths, and 1% high and 13% for 53 coordination numbers. No formation energy or thermal conductivity was compared.", "properties": {"density": {"bar": "met", "least_change_taken_as_resolved": "12%"}, "Young's modulus": {"bar": "missed, with an error in a change of 21% (23% among films), against a bar of 11% and 64% for predicting no change", "least_change_taken_as_resolved": "26%"}, "refractive index": {"bar": "missed, with an error in a change of 4.1% among films, against a bar of 3.5% and 19% for predicting no change", "least_change_taken_as_resolved": "7%"}, "dielectric constant κ": {"bar": "missed, with an error in a change of 37% (45% among films), against a bar of 15% and 90% for predicting no change", "least_change_taken_as_resolved": "45%"}, "Tauc gap": {"bar": "missed, with an error in a change of 23%, against a bar of 9% and 39% for predicting no change", "least_change_taken_as_resolved": "26%"}, "mean bond length": {"bar": "missed, with an error in a change of 2.7% among films, against a bar of 2% and 22% for predicting no change", "least_change_taken_as_resolved": "4%"}, "mean coordination number": {"bar": "missed, with an error in a change of 13% (15% among films), against a bar of 10% and 69% for predicting no change", "least_change_taken_as_resolved": "17%"}}}, "atoms_in_the_cell": {"Ca": 12, "N": 6, "O": 55, "Si": 26}, "density_g_per_cm3": 2.703, "youngs_modulus_gpa": 71.542, "mean_coordination": 4.632, "mean_bond_length_angstrom": 1.959, "formation_energy_ev_per_atom": -2.91, "static_dielectric_constant": 7.287, "refractive_index": 1.63, "tauc_gap_ev": 5.873, "bulk_modulus_gpa": 50.757, "shear_modulus_gpa": 28.276, "electronic_dielectric_constant": 2.613, "hse06_gap_between_levels_at_gamma_ev": 4.817, "failures": [], "structure_from_the_learned_potential": {"cubic_cell_side_angstrom": 11.095, "positions_angstrom": {"Ca": [[0.346, 10.138, 7.57], [3.525, 10.617, 10.609], [10.099, 4.478, 10.262], [2.97, 1.127, 3.377], [9.041, 9.563, 10.16], [0.824, 6.059, 6.288], [5.542, 4.725, 3.498], [2.065, 4.435, 1.837], [3.641, 9.548, 7.088], [4.539, 6.121, 7.324], [6.244, 10.747, 1.466], [6.113, 9.08, 4.621]], "N": [[7.988, 8.083, 5.883], [6.121, 6.263, 1.864], [0.424, 5.822, 8.596], [1.969, 7.121, 10.118], [7.961, 2.641, 10.122], [3.737, 2.118, 9.014]], "O": [[1.443, 2.225, 1.856], [7.769, 1.388, 7.655], [6.141, 2.996, 1.046], [10.791, 8.614, 9.22], [9.962, 6.432, 4.75], [7.124, 3.82, 7.768], [9.688, 3.207, 8.23], [7.996, 0.513, 5.218], [6.183, 9.914, 6.713], [1.65, 6.636, 1.72], [1.837, 10.203, 5.609], [1.527, 8.066, 7.48], [0.166, 0.068, 1.068], [8.814, 4.472, 3.223], [8.222, 0.304, 0.595], [3.681, 3.507, 0.296], [0.03, 3.631, 6.082], [8.799, 8.275, 3.306], [6.008, 2.332, 5.626], [10.215, 1.155, 6.639], [8.277, 7.59, 0.692], [6.245, 7.049, 10.309], [10.266, 2.288, 0.308], [1.136, 4.46, 10.832], [2.977, 5.75, 5.653], [1.08, 2.182, 8.037], [4.341, 0.977, 1.186], [5.685, 0.255, 3.853], [5.577, 4.067, 9.818], [4.028, 6.622, 3.33], [1.585, 1.313, 10.456], [8.876, 10.138, 7.269], [4.288, 8.017, 5.527], [1.793, 7.725, 4.499], [5.923, 4.965, 5.742], [10.633, 8.895, 5.181], [1.742, 2.352, 4.588], [5.621, 9.699, 10.485], [10.127, 2.349, 4.009], [2.363, 10.944, 8.523], [4.133, 3.109, 2.78], [0.348, 4.571, 3.69], [4.704, 8.089, 8.484], [9.674, 0.533, 9.525], [1.907, 9.203, 0.749], [8.274, 3.521, 5.531], [10.407, 8.813, 1.259], [3.174, 4.855, 9.114], [1.005, 9.849, 3.144], [7.712, 5.036, 0.03], [10.075, 6.313, 2.083], [7.424, 2.242, 3.437], [7.355, 8.64, 8.698], [3.921, 7.605, 0.813], [5.421, 8.866, 2.516]], "Si": [[4.903, 7.408, 2.095], [0.612, 9.735, 1.583], [1.704, 5.451, 9.695], [10.839, 2.547, 7.269], [6.667, 1.263, 4.57], [0.397, 3.104, 4.539], [7.016, 6.486, 0.502], [4.557, 2.575, 1.322], [9.371, 7.755, 1.88], [4.001, 3.554, 9.754], [10.086, 5.46, 3.442], [8.696, 0.526, 6.676], [2.304, 7.541, 0.622], [1.089, 9.195, 4.648], [3.277, 7.043, 4.747], [8.113, 2.73, 8.448], [2.241, 1.431, 8.931], [9.276, 7.977, 4.887], [9.02, 1.327, 10.75], [5.876, 8.431, 9.513], [6.796, 3.679, 10.818], [8.684, 3.065, 4.024], [0.827, 7.524, 8.861], [6.764, 3.699, 6.184], [7.521, 9.126, 7.119], [0.643, 1.576, 0.658]]}}, "structure_relaxed_by_dft": {"cubic_cell_side_angstrom": 11.015, "positions_angstrom": {"Ca": [[0.334, 10.074, 7.514], [3.564, 10.579, 10.502], [10.016, 4.485, 10.203], [2.987, 1.074, 3.427], [8.949, 9.498, 10.066], [0.791, 5.97, 6.214], [5.565, 4.659, 3.47], [2.109, 4.466, 1.869], [3.628, 9.523, 7.026], [4.484, 6.094, 7.286], [6.22, 10.662, 1.489], [6.039, 9.006, 4.602]], "N": [[7.912, 8.0, 5.818], [6.109, 6.232, 1.872], [0.413, 5.753, 8.52], [1.949, 7.074, 10.023], [7.894, 2.596, 10.072], [3.751, 2.06, 8.965]], "O": [[1.449, 2.271, 1.898], [7.697, 1.376, 7.599], [6.105, 3.002, 1.091], [10.686, 8.544, 9.133], [9.883, 6.373, 4.654], [7.091, 3.829, 7.732], [9.625, 3.188, 8.177], [7.895, 0.476, 5.18], [6.118, 9.836, 6.685], [1.615, 6.659, 1.723], [1.859, 10.148, 5.543], [1.5, 8.0, 7.384], [0.184, 0.12, 1.081], [8.742, 4.4, 3.137], [8.193, 0.285, 0.627], [3.656, 3.487, 0.312], [11.013, 3.617, 5.994], [8.753, 8.242, 3.24], [5.936, 2.343, 5.627], [10.139, 1.144, 6.577], [8.204, 7.584, 0.638], [6.17, 6.945, 10.212], [10.188, 2.322, 0.342], [1.129, 4.443, 10.797], [2.937, 5.658, 5.622], [1.104, 2.202, 7.948], [4.322, 0.959, 1.2], [5.531, 0.258, 3.894], [5.551, 4.044, 9.765], [3.987, 6.524, 3.298], [1.577, 1.377, 10.392], [8.808, 10.044, 7.235], [4.25, 7.927, 5.502], [1.766, 7.639, 4.467], [5.885, 4.984, 5.706], [10.552, 8.837, 5.143], [1.741, 2.294, 4.621], [5.647, 9.624, 10.45], [10.046, 2.281, 3.944], [2.318, 10.854, 8.481], [4.101, 3.09, 2.808], [0.353, 4.508, 3.607], [4.622, 8.075, 8.453], [9.639, 0.541, 9.467], [1.937, 9.187, 0.697], [8.21, 3.501, 5.469], [10.36, 8.765, 1.189], [3.151, 4.799, 9.042], [1.018, 9.761, 3.104], [7.691, 5.002, 0.042], [9.984, 6.25, 1.987], [7.318, 2.195, 3.417], [7.298, 8.529, 8.631], [3.912, 7.507, 0.781], [5.33, 8.814, 2.519]], "Si": [[4.864, 7.34, 2.087], [0.635, 9.693, 1.54], [1.686, 5.401, 9.624], [10.765, 2.543, 7.198], [6.558, 1.251, 4.577], [0.399, 3.042, 4.467], [6.972, 6.441, 0.491], [4.523, 2.558, 1.349], [9.318, 7.717, 1.812], [3.986, 3.511, 9.691], [10.01, 5.397, 3.351], [8.623, 0.508, 6.628], [2.294, 7.515, 0.591], [1.09, 9.121, 4.609], [3.244, 6.948, 4.715], [8.052, 2.71, 8.403], [2.227, 1.43, 8.867], [9.204, 7.915, 4.823], [8.979, 1.321, 10.702], [5.83, 8.356, 9.459], [6.762, 3.652, 10.767], [8.606, 3.007, 3.969], [0.804, 7.455, 8.768], [6.717, 3.713, 6.155], [7.459, 9.029, 7.063], [0.657, 1.632, 0.686]]}}, "run_times": ["melt and quench on the learned potential PET-MAD-S 1.6 (with VASP's single points, to correct its pressure), 6 runs (97 to 99 atoms): 5,575 to 8,049 s each on 4 vCPUs (AMD EPYC).", "r²SCAN+rVV10 relaxation in VASP, 6 runs (97 to 99 atoms): 322 to 678 s each on 16 vCPUs (AMD EPYC, Intel Xeon).", "r²SCAN response to a field in VASP, 4 runs (97 to 99 atoms): 1,459 to 1,830 s each on 16 vCPUs (AMD EPYC).", "r²SCAN+rVV10 force constants in VASP, 4 runs (97 to 99 atoms): 632 to 898 s each on 16 vCPUs (AMD EPYC).", "r²SCAN+rVV10 elastic constants in VASP, 6 runs (97 to 99 atoms): 748 to 2,050 s each on 16 vCPUs (AMD EPYC, Intel Xeon).", "HSE06 levels in VASP, 4 runs (97 to 99 atoms): 143 to 193 s each on 16 vCPUs (AMD EPYC).", "r²SCAN optical spectrum in VASP, 4 runs (97 to 99 atoms): 381 to 610 s each on 16 vCPUs (AMD EPYC, Intel Xeon).", "r²SCAN response to a field in VASP (again, by damped steps, as the Born charges had missed their sum rule) (99 atoms): 2,820 s on 16 vCPUs (AMD EPYC)."]}